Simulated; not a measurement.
{"formula": "Ba2In5Ge3", "space_group": "P-4m2", "property": "optical response and colour of a metal", "method": {"name": "r²SCAN", "program": "dft", "known_error": "In our tests on 21 metals, its reflectance near 633 nm missed the measured one by 4 percentage points in the median, but by 19 to 28 in copper, TiN and AuAl₂, and in an earlier test by 38 in VN."}, "notes": ["The spectrum is that of independent particles, without local fields or spin–orbit coupling. The free electrons' damping isn't calculated, but taken as 0.1 eV. The transitions between bands are smeared by 0.1 eV, and their lifetimes, which would smooth peaks and dips, are left out.", "A reflectance is a flat surface's at normal incidence, and the colour is that of its mirror reflection in daylight. They and ε are means over polarisations. The film is free-standing and has that mean ε, and the sunlight is AM1.5G. The sphere is far smaller than the wavelength, and a value for a range is a mean over photon energy.", "The lowest plasmon is taken as the first energy at which ε₁ rises through zero with an ε₂ under 2, or under 5 if that zero is sharp. The strongest peak of energy loss can lie far higher. Over 8 eV ε₁ often grazes zero, so the plasmon can be many eV wide, and another zero could have counted. Its energy hasn't been tested against measurement."], "structure": {"cell": {"a": 5.077, "c": 10.798}, "sites": [["Ba", "2g", 0, 0.5, 0.2612], ["In", "1a", 0, 0, 0], ["In", "1b", 0.5, 0.5, 0], ["In", "1c", 0.5, 0.5, 0.5], ["In", "2g", 0, 0.5, 0.8565], ["Ge", "1d", 0, 0, 0.5], ["Ge", "2g", 0, 0.5, 0.6038]], "relaxed_in": "r²SCAN", "starting_structure": "a calculated one from the Alexandria database"}, "values": {"unscreened_plasma_energy_of_free_electrons_eV": 4.06, "least_unscreened_plasma_energy_over_polarisations_eV": 1.04, "polarisation_of_plasmon_and_onset": "across c", "lowest_plasmon_eV": 11.0, "interband_onset_eV": null, "reflectance_percent": {"450 nm": 61, "550 nm": 62, "633 nm": 61, "650 nm": 62}, "permittivity_at_633_nm": {"ε1": -2.2, "ε2": 23}, "interband_ε2": {"0.5 eV": 45, "0.75 eV": 37, "1 eV": 42, "1.25 eV": 37, "1.5 eV": 28, "2 eV": 23, "3 eV": 15, "5 eV": 4.9}, "plasmonic_quality_−ε1/ε2_at_633_nm": 0.1, "colour_CIELAB": {"L*": 83, "a*": 0, "b*": 0, "C*": 0}, "sunlight_absorbed_by_an_opaque_piece_percent": 36, "daylight_through_a_10_nm_film_percent": 18, "width_of_hyperbolic_range_eV": 0.06, "absorption_of_a_small_sphere_in_water_um2_per_um3": {"400 to 700 nm": 13, "700 to 1350 nm": 3.3}, "mean_interband_ε2_from_800_to_2500_nm": 37}, "ground_state": {"method": "r²SCAN", "program": "dft", "energy_above_hull_meV_per_atom": 67, "magnetic_order": "none"}, "notes_on_the_results": {"notes": ["The free electrons' plasma energy is 4.06 eV (4.9 across c and 1.0 along c). The plasmon is given for light polarised across c, where the crystal conducts best. With the transitions between bands, the lowest plasmon lies at 11.00 eV, where that polarisation's ε₁ rises through zero and ε₂, with the free electrons' part, is 0.31.", "For light polarised across c, the ε₂ of the transitions between bands is already over 1 at 0.3 eV, the lowest energy that is looked at, so no onset is given. A clear window, in which it stays under 1 just above the plasmon, is looked for only where the plasmon lies under 5 eV.", "At 633 nm, by axis, ε is −9.4 + 21i across c and 12 + 29i along c. Depending on the polarisation, it reflects 64% across c and 55% along c, a contrast of 9 points.", "The absorption of a small sphere of it in water has no strong, clear peak between 0.5 and 5 eV, but rises to 98 μm² per μm³ by 5 eV. The sphere's plasmon needs ε₁ near −3.5 and a small ε₂.", "From 0.46 eV to 0.52 eV the crystal is hyperbolic: ε₁ is negative for one polarisation and positive for another, and in both larger in size than ε₂. The loss matters least at 0.48 eV, where ε is −90 + 82i across c and 23 + 21i along c. Its lower end is set by the positive ε₁, and just beyond it ε is 23 + 23i along c. Its upper end is set by the negative ε₁, and just beyond it ε is −68 + 69i across c."]}, "run_times": {"this_property": ["r²SCAN single point with independent-particle optics (10 atoms, 216 k-points, 151 bands, k·p interpolation between the k-points): 2.2 min on 4 vCPUs (AMD EPYC)."]}}